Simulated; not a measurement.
{"formula": "CoPdSe4", "space_group": "P2/m", "property": "electric field gradients and quadrupole couplings", "method": {"name": "r²SCAN+rVV10", "program": "dft", "known_error": "In our tests on 74 crystals, 83 quadrupole couplings of various elements lay typically 10% from the measured ones, and within 25% four times in five, though small ones can be far off."}, "notes": ["The gradients are for atoms at rest. Vzz is the tensor's principal value of largest size. A coupling is the size of eQVzz/h, for the isotope's tabulated quadrupole moment Q (Stone, IAEA, INDC(NDS)-0833, 2021). A site's number counts its element's sites in the structure's order."], "caution": "Some of these results are doubtful; see the notes after them.", "structure": {"cell": {"a": 4.932, "b": 3.598, "c": 6.364, "beta": 93.55}, "sites": [["Co", "1a", 0, 0, 0], ["Pd", "1f", 0, 0.5, 0.5], ["Se", "2m", 0.2531, 0, 0.3264], ["Se", "2n", 0.2518, 0.5, 0.8643]], "relaxed_in": "r²SCAN+rVV10", "starting_structure": "a calculated one from the Alexandria database"}, "values": {"sites": {"Co": {"Vzz_1e21_V_per_m2": 2.18, "asymmetry": 0.65, "Vzz_axis": "along a", "isotope": "59Co", "quadrupole_coupling_size_MHz": 22.1, "highest_NQR_line_MHz": 4.53}, "Pd": {"Vzz_1e21_V_per_m2": null}, "Se1": {"Vzz_1e21_V_per_m2": -6.21, "asymmetry": 0.82}, "Se2": {"Vzz_1e21_V_per_m2": 20.0, "asymmetry": 0.27}}}, "ground_state": {"method": "r²SCAN+rVV10", "program": "dft", "energy_above_hull_meV_per_atom": 16, "magnetic_order": "none"}, "notes_on_the_results": {"notes": ["In 10²¹ V/m², Vzz comes out as +3.75 (asymmetry 0.61) at Pd. That isn't given as a value, since it's what is left of large parts that cancel, on which our codes have disagreed.", "By Löwdin's projections, Co's d orbitals hold 7.82 electrons, and dxy + dx²−y² − (dxz + dyz)/2 − dz² is +0.01, with z along the axis of Vzz. These counts move charge from anions to cations, so they compare only between sites with like neighbours, and to about 0.03 electron. A positive imbalance makes Vzz more positive, but uneven p orbitals, which aren't counted, often outweigh it.", "At Se1 and Se2, a coarser mesh of k-points may change the gradient by up to a quarter, or by 0.04 × 10²¹ V/m² where it is small.", "Where the asymmetry is near 1, Vzz's sign and axis say little."]}, "run_times": {"this_property": ["r²SCAN+rVV10 single point with electric field gradients, 2 runs (6 atoms): 17 s (1,584 k-points) and 32 s (3,536 k-points) on 16 vCPUs (AMD EPYC).", "r²SCAN+rVV10 single point (6 atoms, 770 k-points): 13 s on 16 vCPUs (AMD EPYC).", "Together these used 17 vCPU-minutes."]}}